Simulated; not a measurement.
{"step": "Ir(hfac)(CO)2* → Ir(hfac)(CO)* + CO*", "covered_by": "NH*, 14 in the cell, or 7.7 a nm²", "abbreviations": {"hfac": "hexafluoroacetylacetonate, C5HO2F6"}, "face": "Ir(211)", "about": "Part of a network of reactions for the thermal atomic layer deposition of Ir on itself. The slab was cut from the crystal at rev-vdW-DF2's lattice (a = 3.859 Å), and is 8.5 Å thick, with its lowest 50% of atoms held. It has (111) terraces three atoms wide, between (100) steps. In rev-vdW-DF2's tests of this slab with Cl, CO and an adatom, a finer k-mesh than the energies' moved an energy of adsorption by up to 0.008 eV (0.4%), a wider cell (where the site was the same) by 0.009 eV (0.5%), and more held layers by 0.02 eV (1.2%), where the percentages are of those energies' mean size.", "method": "Plane-wave PAW DFT in our DFT code. rev-vdW-DF2 made the structures and vibrations, from starts that learned potentials proposed, and r²SCAN+rVV10, optB88-vdW and RPBE are single points on those structures. optB88-vdW is close kin to rev-vdW-DF2, so their agreement shows little. RPBE has no dispersion, so it binds large fragments too weakly, to the slab and to each other. A star marks what is adsorbed. Energies are electronic, with no zero-point energy unless they say so. PET-MAD ran with D3 dispersion. The slab is Ir120, with its lowest 60 atoms held, in a cell of 1.82 nm² by 27.5 Å, with a dipole correction. Its k-mesh is 2×2 shifted for structures and 2×2 shifted for energies, which are extrapolated from a Gaussian smearing of 0.2 eV. Each energy had a search for lower electronic states. rev-vdW-DF2's also tested for a magnet, and the other methods have spin only where it found one. In a bond or a structure the slab's atoms are marked (s) and the layer's (l), and z is from the slab's highest atom under the layer alone. Atoms count as bonded within 1.22 times the sum of their covalent radii plus 0.1 Å, and hollows of different stacking aren't told apart. Wavenumbers are with the slab held still, so by the reduced mass the stretch of a bond to one of its atoms is too low, by up to about half where that atom is much the lighter. The layer is held still too, so the stretch of a heavy atom's bond to one of its light atoms can be several times too low. The layer's copies are spectators, and whatever the equation names is added to them. Every structure has that same count, which stay whole on the slab but are arranged anew, and its energy is taken against the layer alone, as its own search arranged it, which needn't be the lowest way. What is added can squeeze the spectators into the rest of a small cell, which can cost more than on a wide face at this coverage. Only a metal atom that is added, bare or in a complex, may bond to spectators, and not if one of its ligands is their like. Any other bond to one counts as another species, and so as another step. Whether such a layer would form, or last at a process's temperature, isn't tested here. Each reactant and product is at its lowest found, in a cell of its own with the whole layer. But Ir(hfac)(CO)2* was sought by landing the free molecule, so a lower form may lie behind a barrier. A path may pass through such a form, and the values still count from the given one.", "the_layer_alone_in_rev-vdW-DF2": {"copies_by_their_bonds": {"N to 2 Ir": 7, "N to 3 Ir": 7}}, "search": "The learned potential PET-MAD began 18 scans and 40 guesses with the bonds half made, tried tops in 64 further arrangements of the spectators, and refined the lowest. DFT tried 2 of its lowest paths, and a lower one may exist. Moves between sites, of the spectators too, are taken to be faster than the step.", "known_errors": ["Against 15 barriers of small molecules on Ru, Rh, Ir and NiAl, derived from measurements (three are those of functionals that match molecular beams, one of them RPBE), the mean absolute error was 0.41 eV (46% of the mean size) in rev-vdW-DF2, 0.50 (55%) in r²SCAN+rVV10, 0.35 (39%) in optB88-vdW and 0.16 (18%) in RPBE. On average rev-vdW-DF2 put the 7 from the gas 0.56 eV (77%) too low, the 5 splittings on the surface 0.29 eV (31%) too low and the 3 recombinations 0.28 eV (22%) too high. In rev-vdW-DF2, 29 differences between them of over 0.2 eV (0.87 on average) were 58% off, and 86% had the right sign. So rev-vdW-DF2 missed our pass mark (0.2 eV and 25%, with differences under 50% off and 85% right in sign). RPBE met it. Trends between faces are barely tested. No measured case had a halogen, a precursor or a large ligand, or was on Mo or a silicide.", "In all 26 whole reactions that were checked against tabulated enthalpies (of metal halides, carbonyls and RuO₄), all four methods put the way from the gaseous precursor to the film too far uphill, by a mean 1.6 to 1.9 eV a molecule (47% to 57% of the mean size). Their spread doesn't show this error, and how it's shared among the steps is unknown.", "That check is of clean faces. Among spectators only two values were checked, water's binding among O on Ru and CO's barrier to burning among O on Rh (with 0.44 of a layer, against the measured 0.5), and the mean absolute error was 0.18 eV (20% of the mean size) in rev-vdW-DF2, 0.33 (37%) in r²SCAN+rVV10, 0.18 (21%) in optB88-vdW and 0.27 (30%) in RPBE. These are too few for a pass.", "A lower arrangement may exist. A fragment that is no step's reactant has seldom had such a start.", "Of 161 random states and tops on covered faces, a search twice as long from another seed found one lower by over 0.1 eV for 29 (18%), by 1.12 eV at most, and only a higher one for 25. It found one for 1 of the 2 that had none.", "In 14 random cases with no spin in the narrower cells, VASP's r²SCAN+rVV10 gave the saddles' heights over their two ends within 0.008 eV of this program's on average (1.0% of their mean size), and 0.04 eV at worst."], "outcome": "The top is a saddle that was converged on DFT's forces, with a negative curvature along its mode. DFT relaxations from its two sides gave the structures before and after it. Those could stop at 0.05 eV/Å, so either may be a shelf and no true minimum.", "top_above_the_reactants_eV": {"covered": {"rev-vdW-DF2": -0.04, "r²SCAN+rVV10": -0.05, "optB88-vdW": 0.04}, "clean": {"rev-vdW-DF2": 0.02, "r²SCAN+rVV10": 0.01, "optB88-vdW": 0.01, "RPBE": 0.0}}, "top_above_the_free_molecule_eV": {"covered": {"rev-vdW-DF2": -1.67, "r²SCAN+rVV10": -2.21, "optB88-vdW": -1.72, "RPBE": 0.38, "range": "2.59 eV, 173% of their mean size (0.54 eV without RPBE)", "signs": "differ, but only by RPBE's"}, "clean": {"rev-vdW-DF2": -4.18, "r²SCAN+rVV10": -5.0, "optB88-vdW": -4.11, "RPBE": -1.64}}, "rise_of_the_top_from_the_clean_face_eV": {"rev-vdW-DF2": 2.52, "r²SCAN+rVV10": 2.79, "optB88-vdW": 2.39, "RPBE": 2.02, "range": "0.77 eV, 32% of their mean size (0.40 eV without RPBE)", "signs": "agree"}, "entrance": "PET-MAD pressed the molecule through the layer onto the slab and lifted it off in several ways, and DFT relaxed only the highest point of the lowest one or two, with the height of its centre held and springs that keep its bonds from stretching far, which can raise it. A point whose layer then moved by over 0.8 Å is passed over, so the easiest way in may be lower. It lay 3.8 Å from the slab, and at -0.46 eV against the free molecule in rev-vdW-DF2. So no clear barrier over the gas was seen, but the potential may hide one further in. The layer moved by up to 0.7 Å in that relaxation, so a point further in may lie higher.", "rates": {"about": "By transition-state theory, at kT/h over the highest in free energy of the top and the two sides, with no tunnelling, diffusion or count of equivalent paths. Where two fragments meet, a constant is per site, and is to be multiplied by both coverages. The adsorbate's atoms vibrate harmonically on a rigid slab, with imaginary modes and those under 50 cm⁻¹ raised to that, which understates the entropy of what is loosely bound. They leave out the layer's own vibrations and the entropy of its arrangements. The products apart have no energy here, so no rise to them is counted.", "°C": [200, 300, 400], "forward": {"rev-vdW-DF2_zero_point_change_to_the_top_eV": -0.03, "rev-vdW-DF2_prefactor_over_the_top_at_300_°C_per_s": "1.2e+13", "log10_rate_constant_per_s": {"rev-vdW-DF2": [13.0, 13.1, 13.1], "r²SCAN+rVV10": [13.0, 13.1, 13.1], "optB88-vdW": [12.9, 13.0, 13.1], "RPBE": [13.0, 13.1, 13.1], "range": [0.1, 0.1, 0.0], "range_without_RPBE": [0.1, 0.1, 0.0]}}, "from_the_gas": {"about": "Of an ideal gas that is trapped at every collision, and then either leaves or takes this step, on 15 sites a nm². It assumes a free way to where the path begins, which may be a ready hole in the layer, so the real chance may be orders of magnitude lower.", "collisions_per_site_and_s_at_10_Pa": [3800.0, 3400.0, 3200.0], "log10_chance_per_collision_if_the_way_in_is_free": {"rev-vdW-DF2": [0.0, 0.0, 0.0], "r²SCAN+rVV10": [0.0, 0.0, 0.0], "optB88-vdW": [0.0, 0.0, 0.0], "RPBE": [-12.3, -11.0, -10.1], "range": [12.3, 11.0, 10.1], "range_without_RPBE": [0.0, 0.0, 0.0]}}}, "in_rev-vdW-DF2": {"apart": {"Ir(hfac)(CO)2*": "Ir to 2 Ir; C to 1 Ir"}, "along_the_path": {"before": {"eV_against_the_top_on_the_structures_mesh": 0.0, "parting_Ir1–C2_Å": 2.21, "bonded": "Ir to 3 Ir; C to 1 Ir"}, "top": {"eV_against_the_top_on_the_structures_mesh": 0.0, "parting_Ir1–C2_Å": 2.31, "bonded": "Ir to 3 Ir; C to 1 Ir"}, "after": {"eV_against_the_top_on_the_structures_mesh": -0.25, "parting_Ir1–C2_Å": 3.16, "bonded": "Ir to 3 Ir; C to 1 Ir"}}, "at_the_top": {"bonds_to_the_slab_Å": {"Ir1–Ir(s)": [2.63, 2.69, 2.73], "C2–Ir(s)": [1.89]}, "own_bonds_Å": {"Ir1–C2": 2.31, "C2–O3": 1.18, "Ir1–C4": 1.86, "C4–O5": 1.17, "Ir1–O6": 2.21, "O6–C7": 1.26, "C7–C8": 1.41, "C8–C10": 1.4, "Ir1–O11": 2.17, "C10–O11": 1.27, "C10–C12": 1.54, "C12–F13": 1.35, "C12–F14": 1.36, "C12–F15": 1.35, "C7–C16": 1.55, "C16–F17": 1.35, "C16–F18": 1.34, "C16–F19": 1.36}, "bader_charge_e": -0.54, "bader_charges_e": {"Ir1": 0.65, "C2": 0.84, "O3": -1.11, "C4": 0.92, "O5": -1.14, "O6": -1.05, "C7": 0.84, "C8": -0.05, "C10": 0.8, "O11": -1.07, "C12": 1.74, "F13": -0.63, "F14": -0.63, "F15": -0.63, "C16": 1.75, "F17": -0.63, "F18": -0.62, "F19": -0.62}, "work_function_eV": {"the_layer_alone": 3.64, "with_it": 4.2}, "wavenumbers_cm-1": "28i 19 22 27 35 46 50 59 73 82 91 96 102 118 125 147 158 169 246 249 258 305 325 337 376 421 442 453 463 479 489 490 504 530 556 568 652 692 713 738 789 791 923 1051 1065 1080 1122 1129 1144 1204 1250 1463 1510 1543 1854 1929 3156", "to_the_nearest_spectators_Å": ["O11–H(l) 2.02", "F15–H(l) 2.52", "O5–H(l) 2.54"], "structure_Å": "Ir1 0.00 0.00 1.82; C2 1.50 1.74 1.64; O3 2.06 2.23 2.55; C4 -1.34 1.08 2.54; O5 -2.21 1.79 2.84; O6 1.38 -0.25 3.53; C7 1.43 -1.22 4.32; C8 0.57 -2.33 4.40; H9 0.76 -3.08 5.17; C10 -0.52 -2.52 3.56; O11 -0.94 -1.80 2.60; C12 -1.39 -3.78 3.76; F13 -1.01 -4.53 4.82; F14 -1.32 -4.57 2.66; F15 -2.69 -3.44 3.94; C16 2.67 -1.19 5.24; F17 2.56 -2.04 6.30; F18 2.90 0.04 5.72; F19 3.77 -1.58 4.53; Ir(s) -0.96 -0.33 -0.71; Ir(s) 0.97 1.44 -0.15; Ir(s) 1.48 -1.26 -0.04; H(l) -2.13 -2.13 1.00; H(l) -4.44 -3.95 2.21; H(l) -3.23 3.27 1.05"}}, "notes": ["Ir(hfac)(CO)2* is bound differently on the clean face (Ir to 5 Ir; C to 1 Ir (×4); O to 1 Ir), so the two faces' values are of unlike states.", "The two faces' tops are bound in unlike ways, so their difference includes a change of path.", "Where a top lies below the reactants or the products, the barrier is only the rise to the higher of those.", "In RPBE the reactant lies above the free molecule at this structure, so barriers and rates from that state mean little there."], "doubts": ["Some of these results are doubtful; see the notes after them."], "notes_on_the_results": {"doubts": ["In rev-vdW-DF2 1 of 5 starts of Ir(hfac)(CO)2* didn't stay as they were. The lowest of those became Ir(hfac)(CO)* + CO*, 0.36 eV below the given state, which may be short-lived.", "On PET-MAD 7 of 56 starts of Ir(hfac)(CO)2* broke up, so it may split where it reaches the slab, as most of those starts put it in a ready hole in the layer. Its state is only the lowest that stayed whole.", "In rev-vdW-DF2 1 of 4 starts of Ir(hfac)(CO)2* on the clean face didn't stay as they were. The lowest of those became Ir(hfac)(CO)* + CO*, 0.40 eV below the given state, which may be short-lived."]}, "run_times": ["a search for a fragment's layers with the learned potential PET-MAD (200 atoms): 4,865 s on 16 vCPUs (AMD EPYC).", "anneals by molecular dynamics, and relaxations with a learned potential, and not DFT (148 atoms): 34 s on one shared H100.", "relaxations with a learned potential, and not DFT (148 atoms): 1 s on one shared H100.", "rev-vdW-DF2 relaxation of a slab in our DFT code, 4 runs (148 atoms): 391 to 1,111 s each on 16 vCPUs (AMD EPYC, Intel Xeon).", "rev-vdW-DF2 single point on a slab in our DFT code, with a search for lower electronic states, 4 runs (148 to 167 atoms): 205 to 924 s each on 16 vCPUs (AMD EPYC, Intel Xeon).", "a search for a fragment's poses with the learned potential PET-MAD (139 atoms): 3,022 s on 16 vCPUs (AMD EPYC).", "a search for a step's saddles with the learned potential PET-MAD, 2 runs (139 to 167 atoms): 1,500 to 2,611 s each on 16 vCPUs (AMD EPYC).", "a search for a fragment's poses among spectators with the learned potential PET-MAD (167 atoms): 2,297 s on 16 vCPUs (Intel Xeon).", "rev-vdW-DF2 search for a saddle and its ends in our DFT code, with the learned potential PET-MAD choosing the steps (167 atoms): 2,284 s on 16 vCPUs (AMD EPYC).", "r²SCAN+rVV10 single point on a slab in our DFT code, with a search for lower electronic states, 2 runs (148 to 167 atoms): 312 to 481 s each on 16 vCPUs (AMD EPYC, Intel Xeon).", "optB88-vdW single point on a slab in our DFT code, with a search for lower electronic states, 2 runs (148 to 167 atoms): 103 to 138 s each on 16 vCPUs (AMD EPYC).", "RPBE single point on a slab in our DFT code, with a search for lower electronic states, 2 runs (148 to 167 atoms): 74 to 146 s each on 16 vCPUs (AMD EPYC, Intel Xeon).", "rev-vdW-DF2 force constants of an adsorbate by finite differences in our DFT code, 4 runs (167 atoms): 1,122 to 2,521 s each on 16 vCPUs (AMD EPYC)."]}